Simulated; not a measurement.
{"formula": "Ni4PdCu3", "space_group": "P2/c", "property": "relaxed structure and formation energy", "method": {"name": "r²SCAN", "program": "dft", "known_error": "On magnetic metals in our tests, it missed measured formation enthalpies by 0.08 eV per atom and volumes by 2% on average. Its competing phases and elements may have used any of our builds. Put on one zero, their energies agreed within 0.13 meV per atom in nine of ten, but about one magnetic run in fifty ended in another state."}, "notes": ["A learned potential took the relaxation's first steps, and DFT finished it. No distortion of lower symmetry was looked for, except any that an order of spins or orbitals brings, so the crystal may be unstable against one.", "The hull is built from a list of measured and predicted phases of these elements, in the same method. Most of those were relaxed by a learned potential and then loosely by DFT, which in a few left the potential's cell as it was.", "In our tests the cohesive energies of 22 transition metals missed by 0.4 eV per atom on average, and a compound carries its elements' errors in proportion.", "The states at the Fermi level are averaged over about 0.1 eV.", "A label such as Ni1 counts that element's sites, in the structure's order.", "The formation energy is relative to ferromagnetic fcc Ni, fcc Pd (ferromagnetic in r²SCAN, unlike the real metal; the moments lower that metal by about 10 meV per Pd atom) and fcc Cu.", "Our list of phases has no other structure of this formula, so none was compared.", "r²SCAN can give a metal moments that are too large, or that the real one lacks, and can choose the wrong order."], "caution": "Some of these results are doubtful; see the notes after them.", "structure": {"cell": {"a": 4.348, "b": 5.132, "c": 8.385, "beta": 100.87}, "sites": [["Ni", "2e", 0, 0.1179, 0.25], ["Ni", "2f", 0.5, 0.8901, 0.25], ["Ni", "4g", 0.2498, 0.1146, 0.0016], ["Pd", "2e", 0, 0.6264, 0.25], ["Cu", "2f", 0.5, 0.366, 0.25], ["Cu", "4g", 0.2589, 0.3701, 0.5009]], "relaxed_in": "r²SCAN", "before_relaxation": {"source": "a calculated one from the Alexandria database", "space_group": "P2/c", "cell": {"a": 4.385, "b": 5.209, "c": 8.483, "beta": 101.15}, "sites": [["Ni", "2e", 0, 0.1196, 0.25], ["Ni", "2f", 0.5, 0.8893, 0.25], ["Ni", "4g", 0.2507, 0.1128, 0.0023], ["Pd", "2e", 0, 0.6277, 0.25], ["Cu", "2f", 0.5, 0.3659, 0.25], ["Cu", "4g", 0.2579, 0.3698, 0.5009]]}}, "values": {"formation_energy_eV_per_atom": 0.038, "energy_above_hull_meV_per_atom": 89, "cohesive_energy_eV_per_atom": 4.26, "band_gap_eV": 0.0, "states_at_fermi_level_per_eV_per_atom": 0.88, "unenhanced_sommerfeld_coefficient_mJ_per_K2_per_mol_of_atoms": 2.06, "density_g_per_cm3": 9.61, "volume_Å3_per_atom": 11.48, "magnetic_order": "ferromagnetic", "kind_of_order_is_decided_in_this_method": false, "net_moment_μB_per_formula_unit": 2.72, "dimensions_of_bonding": 3, "is_polar": false, "nearest_neighbours_Å": {"Ni–Cu": 2.44, "Ni–Ni": 2.45, "Cu–Cu": 2.49, "Ni–Pd": 2.52}, "neighbours": {"Ni1": "6 Ni (2 at 2.47, 2 at 2.49 and 2 at 2.52 Å), 4 Cu (2 at 2.52 and 2 at 2.54 Å) and 2 Pd at 2.52 and 2.61 Å [cuboctahedron]", "Ni2": "4 Cu (1 at 2.44, 2 at 2.53 and 1 at 2.69 Å), 6 Ni (2 at 2.45, 2 at 2.47 and 2 at 2.55 Å) and 2 Pd at 2.56 Å [cuboctahedron]", "Ni3": "6 Ni at 2.45 to 2.55 Å, 5 Cu at 2.49 to 2.64 Å and 1 Pd at 2.56 Å [cuboctahedron]", "Pd": "6 Ni (1 at 2.52, 4 at 2.56 and 1 at 2.61 Å) and 6 Cu (4 at 2.55 and 2 at 2.56 Å) [cuboctahedron]", "Cu1": "6 Ni (1 at 2.44, 4 at 2.52 and 1 at 2.69 Å), 4 Cu (2 at 2.52 and 2 at 2.54 Å) and 2 Pd at 2.55 Å [cuboctahedron]", "Cu2": "4 Cu at 2.49 to 2.61 Å, 6 Ni at 2.49 to 2.64 Å and 2 Pd at 2.55 and 2.56 Å [cuboctahedron]"}, "lowest_mixture_of_other_formulas": [{"formula": "PdCu3", "space_group": "P4/mmm", "share_of_atoms": 0.5, "formation_energy_eV_per_atom": -0.102, "structure_is_from": "the Materials Project"}, {"formula": "Ni", "share_of_atoms": 0.5}], "energy_above_that_mixture_meV_per_atom": 89}, "notes_on_the_results": {"notes": ["The magnetic order is undecided, since the lowest states are too close to rank with confidence."]}, "run_times": {"relaxation_and_ground_state": ["The learned potential PET-OMat, first guess at the structure, which DFT may not use (16 atoms): 5 s on 4 vCPUs (AMD EPYC).", "r²SCAN single point, 2 runs (16 atoms): 34 s (192 k-points, light settings) and 51 s (60 k-points, spin-polarised) on 4 vCPUs (Intel Xeon).", "r²SCAN single point, 17 runs (spin-polarised): from 32 s (16 atoms, 192 k-points, light settings) to 2.5 min (32 atoms, 96 k-points, light settings) on 16 vCPUs (Intel Xeon), summing to 24 min.", "r²SCAN relaxation, 4 runs (spin-polarised): from 75 s (16 atoms, 216 k-points, 6 steps) to 5.0 min (32 atoms, 240 k-points, 4 steps) on 16 vCPUs (Intel Xeon), summing to 12 min.", "r²SCAN single point (16 atoms, 192 k-points, spin-polarised, light settings): 8.2 min on 32 vCPUs (Intel Xeon).", "r²SCAN single point, 2 runs (spin-polarised, light settings): 2.9 min (32 atoms, 96 k-points) and 4.4 min (16 atoms, 192 k-points) on 16 vCPUs (Intel Xeon).", "r²SCAN single point with band energies, 2 runs (16 atoms, 480 k-points, bands at 167 k-points, spin-polarised): 2.2 min each on 16 vCPUs (Intel Xeon).", "Together these used 17 vCPU-hours."]}}